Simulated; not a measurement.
{"property": "core-level binding energies and their shifts (XPS)", "surface": "bare Si(100), with buckled dimers (p(2×2))", "species": "Zr(NMe2)4 (tetrakis(dimethylamido)zirconium), adsorbed whole. 2 of its N are each bonded to 1 Si of the surface; its Zr is bonded to 2 Si of the surface.", "structure_from": "r²SCAN+rVV10 in our DFT code relaxed it, after a search with a learned potential. It's the lowest structure found in which the adsorbate stays whole, and its reactions, which may lead lower, weren't searched for. In that functional it lies at -4.44 eV from the clean slab and the free adsorbate.", "series": ["Core levels after adsorption of compounds of Zr on bare Si(100), with buckled dimers (p(2×2)), changing the ligands", "Core levels after adsorption of the compounds M(NMe2)4 on bare Si(100), with buckled dimers (p(2×2)), changing the central atom M", "Core levels after adsorption of Zr(NMe2)4 on the bare (100) faces of group IV, changing the crystal", "Core levels after adsorption of Zr(NMe2)4 on Si(100), changing how the surface is ended"], "slab": "The slab was cut from the bulk crystal, with 7 atomic layers and an H-capped back. The lowest 2 layers and their H are held. Here its cell has 56 Si, 40 H, Zr, 8 C and 4 N in all, on 1.18 nm², which makes 0.85 of the added species per nm². The p(2×2) buckling stands in for the real face's closely related c(4×2).", "definition": "A binding energy is the energy that takes one electron out of that atom's core shell, with the other electrons relaxed and the nuclei held, as in the main line of an X-ray photoelectron spectrum (XPS). It counts from the clean face's vacuum level, with the substrate's own lines held where they are on the clean face, as spectra are aligned in practice. A measured spectrum counts from the sample's Fermi level, and so lies several eV lower, so it's the distances between the lines here, the substrate's included, that compare with one. A shift is this line less the other, so that a positive one is a higher binding energy. Its initial-state part is the change in the depth of the shell's Kohn–Sham level without a hole, and its final-state part is the rest, which is negative where the hole is better screened. Satellites, multiplets and vibrations are left out.", "method": "Plane-wave PAW DFT in VASP 6.6.1, in r²SCAN, HSE06 and PBEsol, all on that one structure, with a cutoff of 450 eV, real-space projectors, Gaussian smearing of 0.05 eV, a shifted 2×2 mesh, and the Coulomb kernel cut off across the vacuum. The PAW files are Si_GW, H, Zr_sv, C and N_GW. Each energy is the difference of two self-consistent total energies, with and without the hole (ΔSCF). The hole is spherical and has no spin, and the rest of the core is frozen. The runs have no spin. The electron leaves the slab. Our own classical correction turns the thin slab, with a hole in every cell, into a thick solid with one hole. It treats the hole as a charge in a layered dielectric (after Komsa and Pasquarello, Phys. Rev. Lett. 110, 095505, 2013), whose permittivity is the slab's own answer to a field in r²SCAN. With a hole the bands' fillings are held, with few or no empty bands, so VASP's warnings of too few bands and of their order are expected. The energy is minimised until a step gains under 3 meV, or for at most 16 steps (twice, if those still gain over 30), in PBEsol from the ground state's orbitals, and then in each other functional from the last one's. That aims at the state which grows out of the ground state, though where the hole pulls an empty level down, electrons can drift into it. HSE06 took one point of that mesh, plus r²SCAN's change from there to the whole mesh. Charges are Bader's, from critic2, and count the hole's own. They're only a rough guide to a shift, since a hole makes its atom's basin swell, and the border between two atoms of one element moves easily. So a species' gain of Bader electrons overstates what the hole draws from the slab, most of all where its atom is bonded to the surface. A bond here is a distance within about 0.4 Å of the sum of two covalent radii.", "scale": "The calculation gives only differences, so each functional is made to match one measured line of each element, which no shift depends on: Zr 3d5/2 at 178.8 eV from the Fermi level in zirconium (as given by the X-Ray Data Booklet), with HSE06 made to match r²SCAN on ZrCl4 gas instead; N 1s at 405.52 eV in NH3 gas (as given by Jana and Herbert, 2023); C 1s at 290.84 eV in CH4 gas (as given by Wang and Chong, 2025); Si 2p3/2 at 107.1 eV in SiH4 gas (our estimate from the 107.3 eV that Ozaki et al., 2016 give for Si 2p, which we take for the doublet's centre). ", "known_errors": "Our lab check was on bare and ended faces of Si, Ge, diamond and SiC, small organic molecules on Si and Ge, and bare III–V faces. r²SCAN missed 31 measured shifts between two lines of one element in one sample by 0.12 eV on average, or 25% of their mean size (HSE06 by 0.12 eV and PBEsol by 0.14 eV), and by 0.6 at most, and had the right sign in 24 of the 25 of 0.2 eV or more. It missed 6 distances between lines of unlike elements by 0.17 eV on average, or 0.06% (HSE06 by 0.16 eV and PBEsol by 0.24 eV), and by 0.3 at most. In a change of those from one species or surface to another it missed by 0.23 eV, or 25% of the changes' mean size. That met our own marks. It had no case like this one, with such a species on this sort of substrate, so these values' errors may be larger. A transition metal's own line in a compound is less sure: r²SCAN missed 6 measured shifts of Ti, Cr, Fe and Co between gases by 0.45 eV on average, or 18% (HSE06 by 0.30 eV). The scale of Zr is set in a metallic crystal, and carries over to other materials less well. On such scales r²SCAN's binding energies of gases were off from measurements by -0.1 to +0.1 eV for Sn, -1.2 to -0.3 eV for Ti, -1.1 to -0.3 eV for Cr, +0.3 to +0.4 eV for Fe and +0.2 to +0.9 eV for Co (at most 0.3%), and no other element was tested. A distance between such a line and another element's has that error too, and shifts between like compounds should be surer. On the molecules by which we chose the PAW files, r²SCAN's shifts differed on average from those of all-electron PySCF, whose whole core relaxes, by 0.05 eV for Zr (2%; 4 molecules; 0.05 eV in the final-state part alone), 0.04 eV for N (1%; 8 molecules; 0.02 eV in the final-state part alone), 0.05 eV for C (1%; 10 molecules; 0.03 eV in the final-state part alone) and 0.18 eV for Si (7%; 6 molecules; 0.11 eV in the final-state part alone). In tests on a few insulators and semiconductors, a line moved by 0.03 eV on average and 0.16 at most with the holes twice as far apart, at the same coverage (21 holes, in PBEsol); by 0.03 eV on average and 0.10 at most with a thicker slab (9 holes, in PBEsol); by 0.01 eV on average and 0.08 at most with a finer k-mesh (15 holes, in PBEsol); by 0.03 eV on average and 0.13 at most with a cutoff of 600 eV and exact projectors (9 holes, in r²SCAN). No shift of a surface species from a free molecule was checked against measurements, and such a one also has the error of the face's vacuum level. The lines are for this coverage, and include the field of the species in the other cells. In three PBEsol tests outside metals, a quarter of the coverage moved a line by 0.14 to 0.37 eV, or 14 to 27% of the species' change to the vacuum level. A line also depends on its structure: bonds 0.02 Å shorter moved one molecule's Hf 4f by 0.22 eV.", "substrate": {"about": "Its own lines are of a hole on one atom near the clean slab's middle, which is only 4 Å under its outermost atoms, moved by their initial-state shifts to the mean of that element's atoms there.", "binding_energy_eV": {"Si 2p3/2": {"r²SCAN": 104.24, "HSE06": 104.29, "PBEsol": 104.34}}, "standard_deviation_of_those_atoms'_levels_in_r²SCAN_eV": {"Si": 0.17}, "electronic_permittivity_in_the_slab's_middle_in_r²SCAN": 12.5, "change_of_the_vacuum_level_from_the_clean_face's_in_r²SCAN_eV": -1.46}, "lines": [{"line": "Zr 3d5/2", "atom": "Zr1", "which_is": "Zr in Zr(NMe2)4, bonded to 4 N, and to 2 Si of the surface", "atoms_like_it_with_itself": 1, "bond_lengths_ang": {"N": [2.07, 2.07, 2.38, 2.38], "surface Si": [3.03, 3.04]}, "height_over_the_clean_face's_outermost_heavy_atom_ang": 2.0, "doubt": "Its energy was slow to settle, probably as electrons drifted into a level that the hole pulls down. So every functional's value may include some or all of that transfer, and a measured line may be split, or lie higher. ", "binding_energy_eV": {"r²SCAN": 185.72, "HSE06": 185.71, "PBEsol": 185.31}, "shifts": [{"from": "free Zr(NMe2)4's Zr bonded to 4 N", "eV": {"r²SCAN": 0.51, "HSE06": 0.49, "PBEsol": 0.38}, "initial-state_part_in_r²SCAN_eV": 2.74, "final-state_part_in_r²SCAN_eV": -2.23}], "in_r²SCAN": {"bader_charge_without_and_with_the_hole_e": [2.23, 1.95], "species'_gain_of_bader_electrons_with_the_hole": 0.67, "correction_for_the_hole's_images_already_included_eV": 2.84}}, {"line": "N 1s", "atom": "N2", "which_is": "N in Zr(NMe2)4, bonded to 2 C and Zr, and to Si of the surface", "atoms_like_it_with_itself": 2, "bond_lengths_ang": {"C": [1.48, 1.48], "Zr": [2.38], "surface Si": [1.84]}, "height_over_the_clean_face's_outermost_heavy_atom_ang": 1.4, "binding_energy_eV": {"r²SCAN": 404.25, "HSE06": 404.29, "PBEsol": 404.29}, "shifts": [{"from": "free Zr(NMe2)4's N bonded to 2 C and Zr", "eV": {"r²SCAN": 1.4, "HSE06": 1.41, "PBEsol": 1.27}, "initial-state_part_in_r²SCAN_eV": 3.0, "final-state_part_in_r²SCAN_eV": -1.6}], "in_r²SCAN": {"bader_charge_without_and_with_the_hole_e": [-1.53, -1.35], "species'_gain_of_bader_electrons_with_the_hole": 0.23, "correction_for_the_hole's_images_already_included_eV": 2.8}}, {"line": "C 1s", "atom": "C3", "which_is": "C in Zr(NMe2)4, bonded to 3 H and N", "atoms_like_it_with_itself": 8, "bond_lengths_ang": {"H": [1.09, 1.1, 1.1], "N": [1.45]}, "height_over_the_clean_face's_outermost_heavy_atom_ang": 4.6, "binding_energy_eV": {"r²SCAN": 290.97, "HSE06": 290.94, "PBEsol": 290.88}, "shifts": [{"from": "free Zr(NMe2)4's C bonded to 3 H and N (the mean of 8 such atoms, at 290.89 eV in r²SCAN, which lie from 290.81 to 290.98)", "eV": {"r²SCAN": 0.08, "HSE06": 0.03, "PBEsol": 0.01}, "initial-state_part_in_r²SCAN_eV": 1.46, "final-state_part_in_r²SCAN_eV": -1.38}], "in_r²SCAN": {"bader_charge_without_and_with_the_hole_e": [0.39, -0.78], "species'_gain_of_bader_electrons_with_the_hole": 0.3, "range_of_the_like_atoms'_initial-state_shifts_from_this_one_eV": [-0.19, 0.33], "correction_for_the_hole's_images_already_included_eV": 3.31}}, {"line": "N 1s", "atom": "N4", "which_is": "N in Zr(NMe2)4, bonded to 2 C and Zr", "atoms_like_it_with_itself": 2, "bond_lengths_ang": {"C": [1.45, 1.46], "Zr": [2.07]}, "height_over_the_clean_face's_outermost_heavy_atom_ang": 3.4, "binding_energy_eV": {"r²SCAN": 403.03, "HSE06": 403.02, "PBEsol": 403.15}, "shifts": [{"from": "free Zr(NMe2)4's N bonded to 2 C and Zr", "eV": {"r²SCAN": 0.19, "HSE06": 0.15, "PBEsol": 0.14}, "initial-state_part_in_r²SCAN_eV": 1.78, "final-state_part_in_r²SCAN_eV": -1.59}], "in_r²SCAN": {"bader_charge_without_and_with_the_hole_e": [-1.26, -1.2], "species'_gain_of_bader_electrons_with_the_hole": 0.34, "correction_for_the_hole's_images_already_included_eV": 3.1}}, {"line": "Si 2p3/2", "atom": "Si5", "which_is": "surface Si bonded to 3 Si, and to N of the species", "atoms_like_it_with_itself": 2, "bond_lengths_ang": {"Si": [2.34, 2.37, 2.4], "species N": [1.84]}, "height_over_the_clean_face's_outermost_heavy_atom_ang": -0.4, "binding_energy_eV": {"r²SCAN": 104.74, "HSE06": 104.8, "PBEsol": 104.77}, "shifts": [{"from": "the substrate's own line", "eV": {"r²SCAN": 0.49, "HSE06": 0.51, "PBEsol": 0.43}, "initial-state_part_in_r²SCAN_eV": 0.35, "final-state_part_in_r²SCAN_eV": 0.14}], "in_r²SCAN": {"bader_charge_without_and_with_the_hole_e": [0.43, -0.49], "correction_for_the_hole's_images_already_included_eV": 2.63}}, {"line": "Si 2p3/2", "atom": "Si6", "which_is": "surface Si bonded to 3 Si, and to Zr of the species", "atoms_like_it_with_itself": 2, "bond_lengths_ang": {"Si": [2.37, 2.37, 2.4], "species Zr": [3.03]}, "height_over_the_clean_face's_outermost_heavy_atom_ang": -0.1, "binding_energy_eV": {"r²SCAN": 103.69, "HSE06": 103.77, "PBEsol": 103.87}, "shifts": [{"from": "the substrate's own line", "eV": {"r²SCAN": -0.55, "HSE06": -0.52, "PBEsol": -0.47}, "initial-state_part_in_r²SCAN_eV": -0.51, "final-state_part_in_r²SCAN_eV": -0.04}], "in_r²SCAN": {"bader_charge_without_and_with_the_hole_e": [-0.09, -1.3], "correction_for_the_hole's_images_already_included_eV": 2.62}}], "agreement_of_the_functionals": {"shifts_whose_sign_they_agree_on": 5, "shifts_whose_sign_they_disagree_on": 0, "other_shifts_within_0.1_eV_of_zero_in_one_or_more": 1, "their_mean_span": "0.09 eV, or 17% of the shifts' mean size"}, "clean_face's_top_atoms'_binding_energies_in_r²SCAN_eV": ["Si bonded to 3 Si, 0.0 Å deep: 103.74", "Si bonded to 4 Si, 1.5 Å deep: 104.27", "Si bonded to 3 Si, 0.7 Å deep: 104.46"], "structure": {"about": "In Å, with z along the outward normal. The atoms with lines are numbered, and the rest of the species and the slab's nearest atoms follow.", "cell_ang": [[10.872, 0.0, 0.0], [0.0, 10.872, 0.0], [0.0, 0.0, 25.0]], "atoms": ["Zr1 0.00 0.00 0.00", "N2 0.00 -2.30 -0.61", "C3 -1.08 1.17 2.67", "N4 -1.40 0.41 1.47", "Si5 -0.52 -2.14 -2.37", "Si6 -2.15 -0.40 -2.09", "C -1.26 3.01 -0.46", "N 0.02 2.30 -0.62", "C 1.04 2.96 0.22", "H -1.54 3.06 0.59", "H -1.18 4.04 -0.85", "H -2.05 2.50 -1.01", "H 2.01 2.50 0.08", "H 0.76 2.89 1.28", "H 1.13 4.02 -0.05", "C -2.83 0.15 1.44", "H -1.40 0.63 3.57", "H -0.01 1.36 2.75", "H -1.61 2.13 2.68", "H -3.11 -0.45 0.58", "H -3.40 1.09 1.39", "H -3.14 -0.36 2.36", "C 1.29 -3.01 -0.44", "C -1.01 -2.96 0.23", "H 2.08 -2.50 -1.00", "H 1.21 -4.04 -0.81", "H 1.56 -3.03 0.61", "H -1.99 -2.50 0.08", "H -1.10 -4.02 -0.03", "H -0.73 -2.88 1.29", "C 2.80 -0.17 1.49", "N 1.36 -0.41 1.50", "C 1.02 -1.14 2.71", "H 3.10 0.40 0.62", "H 3.10 0.37 2.40", "H 3.35 -1.12 1.48", "H -0.06 -1.31 2.78", "H 1.53 -2.11 2.74", "H 1.34 -0.59 3.61", "Si 0.55 2.13 -2.38", "Si 1.30 -1.25 -3.55", "Si -1.47 -4.05 -3.41", "Si -3.90 -1.34 -3.40", "Si -1.27 1.24 -3.55", "Si 2.18 0.39 -2.09", "Si -3.18 -5.00 -2.04", "Si 3.21 4.99 -2.04", "Si 1.50 4.04 -3.41", "Si -2.68 -2.72 -4.93", "Si 0.02 -0.01 -5.04"]}, "run_times": ["the ground state of a slab in VASP, in PBEsol and then r²SCAN, with its answer to a field (109 atoms): 1,018 s on 16 vCPUs (AMD EPYC).", "the ground state of a slab in VASP, in PBEsol and then r²SCAN and then HSE06 (109 atoms): 853 s on 16 vCPUs (AMD EPYC).", "a core hole of a slab in VASP, in PBEsol and then r²SCAN, 6 runs (109 atoms): 244 to 512 s each on 16 vCPUs (AMD EPYC, Intel Xeon).", "a core hole of a slab in VASP, in PBEsol and then r²SCAN and then HSE06, 6 runs (109 atoms): 429 to 652 s each on 16 vCPUs (AMD EPYC, Intel Xeon)."]}